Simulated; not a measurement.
{"formula": "LiN3", "space_group": "C2/m", "property": "formation and cohesive energy", "units": {"formation energy": "eV per atom", "cohesive energy": "eV per atom"}, "notes": ["These energies are for 0 K, without zero-point motion, and without spin–orbit coupling unless their method names it.", "The starting structure is a calculated one from the Materials Project, with 4 atoms in the primitive cell.", "A method without structure_from relaxed the crystal itself. Its time sums all of its runs on this crystal, with any search of magnetic orders. A method with structure_from starts from that ground state, whose runs its time leaves out, and so does one with relaxed_again_from, which then relaxes the crystal by its own method. Runs on elements and free atoms, which many crystals share, are mostly left out too. Machines differ, so like runs' times can differ severalfold. K-points are counted before symmetry."], "calculated": {"the local density approximation": [{"method": "LDA", "program": "our DFT code", "notes": ["Its PAW files were made for PBE, and in tests two programs' LDA formation energies typically differed by 0.01 eV per atom, and by 0.02 in oxides."], "values": {"formation energy": -0.403}, "vCPU_hours": 0.028, "longest_run": "Our DFT code, LDA single point with band energies (4 atoms, 256 k-points, bands at 371 k-points): 5 s on 4 vCPUs (AMD EPYC)"}], "GGAs": [{"method": "AM05", "program": "VASP 6.6.1", "notes": ["H₂ and N₂ may have been run in smaller boxes in this functional, which moves their energies by about 4 and 3 meV per atom."], "values": {"formation energy": -0.139}}, {"method": "BLYP", "program": "our DFT code", "values": {"formation energy": -0.052}, "vCPU_hours": 0.03, "longest_run": "Our DFT code, BLYP relaxation (4 atoms, 196 k-points, 10 steps): 5 s on 4 vCPUs (AMD EPYC)"}, {"method": "PBE", "program": "our DFT code", "values": {"formation energy": -0.104}, "vCPU_hours": 0.027, "longest_run": "Our DFT code, PBE relaxation (4 atoms, 196 k-points, 9 steps): 5 s on 4 vCPUs (AMD EPYC)"}, {"method": "PBEsol", "program": "our DFT code", "values": {"formation energy": -0.202}, "vCPU_hours": 0.028, "longest_run": "Our DFT code, PBEsol relaxation (4 atoms, 196 k-points, 8 steps): 4 s on 4 vCPUs (AMD EPYC)"}, {"method": "revPBE", "program": "our DFT code", "values": {"formation energy": 0.013}, "vCPU_hours": 0.033, "longest_run": "Our DFT code, revPBE relaxation (4 atoms, 196 k-points, 9 steps): 5 s on 4 vCPUs (AMD EPYC)", "notes_on_the_results": {"notes": ["Its relaxed structure has space group R-3m."]}}, {"method": "RPBE", "program": "our DFT code", "values": {"formation energy": 0.013}, "vCPU_hours": 0.033, "longest_run": "Our DFT code, RPBE relaxation (4 atoms, 196 k-points, 10 steps): 5 s on 4 vCPUs (AMD EPYC)", "notes_on_the_results": {"notes": ["Its relaxed structure has space group R-3m."]}}], "GGAs with dispersion forces": [{"method": "BEEF-vdW", "program": "VASP 6.6.1", "values": {"formation energy": -0.111}}, {"method": "optB86b-vdW", "program": "VASP 6.6.1", "values": {"formation energy": -0.236}}, {"method": "optB88-vdW", "program": "VASP 6.6.1", "values": {"formation energy": -0.24}}, {"method": "PBE+D3", "program": "our DFT code", "values": {"formation energy": -0.182}, "vCPU_hours": 0.026, "longest_run": "Our DFT code, PBE+D3 relaxation (4 atoms, 196 k-points, 8 steps): 5 s on 4 vCPUs (AMD EPYC)"}, {"method": "rev-vdW-DF2", "program": "VASP 6.6.1", "values": {"formation energy": -0.211}}, {"method": "revPBE+D3", "program": "our DFT code", "values": {"formation energy": -0.13}, "vCPU_hours": 0.029, "longest_run": "Our DFT code, revPBE+D3 relaxation (4 atoms, 196 k-points, 10 steps): 5 s on 4 vCPUs (AMD EPYC)"}, {"method": "rVV10", "program": "VASP 6.6.1", "values": {"formation energy": -0.211}}, {"method": "vdW-DF-cx", "program": "VASP 6.6.1", "values": {"formation energy": -0.211}}, {"method": "vdW-DF2", "program": "VASP 6.6.1", "values": {"formation energy": -0.16}}, {"method": "vdW-DF3-opt2", "program": "VASP 6.6.1", "values": {"formation energy": -0.243}}], "meta-GGAs": [{"method": "LAK", "program": "VASP 6.6.1", "values": {"formation energy": -0.191}}, {"method": "MS2", "program": "VASP 6.6.1", "values": {"formation energy": -0.048}}, {"method": "r²SCAN", "program": "our DFT code", "values": {"formation energy": -0.162, "cohesive energy": 4.15}, "vCPU_hours": 0.047, "longest_run": "Our DFT code, r²SCAN relaxation (4 atoms, 196 k-points, 8 steps): 8 s on 4 vCPUs (AMD EPYC)"}, {"method": "r²SCAN", "program": "VASP 6.6.1", "values": {"formation energy": -0.171, "cohesive energy": 4.15}}, {"method": "r²SCAN+D3", "program": "our DFT code", "values": {"formation energy": -0.204}, "vCPU_hours": 0.037, "longest_run": "Our DFT code, r²SCAN+D3 single point (4 atoms, 1,008 k-points): 8 s on 4 vCPUs (AMD EPYC)"}, {"method": "r²SCAN+D4", "program": "our DFT code", "values": {"formation energy": -0.202}, "vCPU_hours": 0.03, "longest_run": "Our DFT code, r²SCAN+D4 relaxation (4 atoms, 196 k-points, 7 steps): 5 s on 4 vCPUs (AMD EPYC)"}, {"method": "r²SCAN+rVV10", "program": "our DFT code", "values": {"formation energy": -0.213, "cohesive energy": 4.22}, "vCPU_hours": 0.046, "longest_run": "Our DFT code, r²SCAN+rVV10 single point (4 atoms, 196 k-points, spin-polarised): 13 s on 4 vCPUs (AMD EPYC 7R43)"}, {"method": "SCAN", "program": "VASP 6.6.1", "values": {"formation energy": -0.178}}], "hybrid functionals": [{"method": "B3LYP", "program": "our DFT code", "values": {"formation energy": -0.032}, "vCPU_hours": 0.12, "longest_run": "Our DFT code, B3LYP relaxation (4 atoms, 75 k-points, 8 steps): 13 s on 16 vCPUs (Intel Xeon)"}, {"method": "HSE06", "program": "our DFT code", "values": {"formation energy": -0.043}, "vCPU_hours": 0.16, "longest_run": "Our DFT code, HSE06 relaxation (4 atoms, 75 k-points, 8 steps): 16 s on 16 vCPUs (AMD EPYC)"}, {"method": "HSE06+D3", "program": "our DFT code", "values": {"formation energy": -0.114}, "vCPU_hours": 0.13, "longest_run": "Our DFT code, r²SCAN+rVV10 single point (4 atoms, 196 k-points, spin-polarised): 13 s on 4 vCPUs (AMD EPYC 7R43)"}, {"method": "HSEsol", "program": "our DFT code", "values": {"formation energy": -0.122}, "vCPU_hours": 0.23, "longest_run": "Our DFT code, HSEsol relaxation (4 atoms, 75 k-points, 5 steps): 32 s on 16 vCPUs (AMD EPYC)"}, {"method": "PBE0", "program": "our DFT code", "values": {"formation energy": -0.042}, "vCPU_hours": 0.14, "longest_run": "Our DFT code, PBE0 relaxation (4 atoms, 75 k-points, 9 steps): 15 s on 16 vCPUs (Intel Xeon)"}, {"method": "r²SCAN0", "program": "our DFT code", "values": {"formation energy": -0.092}, "vCPU_hours": 0.16, "longest_run": "Our DFT code, r²SCAN0 relaxation (4 atoms, 75 k-points, 8 steps): 16 s on 16 vCPUs (AMD EPYC)"}, {"method": "r²SCANh", "program": "our DFT code", "values": {"formation energy": -0.133}, "vCPU_hours": 0.12, "longest_run": "Our DFT code, r²SCANh relaxation (4 atoms, 75 k-points, 6 steps): 12 s on 16 vCPUs (Intel Xeon)"}]}, "without_a_value": [{"methods": ["revTPSS in VASP"], "why": "Our set-up doesn't run it."}, {"methods": ["OFR2 in VASP"], "why": "Our set-up doesn't run it."}]}